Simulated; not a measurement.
{"formula": "C2H6O2", "space_group": "P2_12_12_1", "property": "point defect", "of": {"defect": "F on O's site", "site": ["O", "4a", 0.2318, 0.5056, 0.6502]}, "method": {"name": "HSE06 supercell at one k-point, with the atoms held where r²SCAN+rVV10 left them after a search in PBEsol, and corrected for its size", "program": "VASP 6.6.1, with our DFT code for the band gap and the permittivities, and pydefect 0.10.1 for the correction"}, "notes": ["Only the nearest neighbours are listed, so longer bonds may be left out.", "The remaining notes are on the crystal's structure and ground state.", "In a crystal of molecules, the gap in r²SCAN+rVV10 was typically 35 to 45% narrower than by G₀W₀ in our tests."], "caution": "Some of these results are doubtful; see the notes after them.", "values": {"host_band_gap_eV": 7.44, "stable_charges": [1, -1], "transition_levels": [{"charges": "+1/-1", "above_valence_band_eV": 3.28, "below_conduction_band_eV": 4.15}]}, "structure": {"cell": {"a": 4.803, "b": 6.724, "c": 9.124}, "sites": [["C", "4a", 0.0257, -0.0099, 0.3712], ["C", "4a", 0.1009, 0.9786, 0.5315], ["H", "4a", 0.0122, 0.8437, 0.5798], ["H", "4a", 0.0934, 0.6014, 0.8026], ["H", "4a", 0.1069, 0.8591, 0.3144], ["H", "4a", 0.122, 0.1219, 0.3224], ["H", "4a", 0.1612, 0.3726, 0.6228], ["H", "4a", 0.1717, 0.0289, 0.0421], ["O", "4a", 0.0054, 0.649, 0.894], ["O", "4a", 0.2318, 0.5056, 0.6502]], "relaxed_in": "r²SCAN+rVV10", "starting_structure": "a measured one from the Crystallography Open Database"}, "ground_state": {"method": "r²SCAN+rVV10", "program": "our DFT code", "energy_above_hull_meV_per_atom": 157, "magnetic_order": "none"}, "notes_on_the_results": {"notes": ["Charges from +1 to −1 were calculated, in a supercell of 160 atoms whose images lie 11.3 Å apart. There, at one mean-value k-point, away from Γ, VASP relaxed ten defect structures with PBEsol, and then, with r²SCAN+rVV10, the best at each charge that the defect held. A relaxation stops, often at its first step in the second functional, once it is predicted to gain under 4 meV more in the first or 8 meV in the second, and that gain is counted. One that runs out of steps may have up to 50 meV left. The size correction (after Kumagai and Oba) uses a static permittivity of 2.9 to 3.4 by axis. Of two sites it is on the one that is lowest at a charge of +1, by 0.03 eV in PBEsol. Its other charges were started only there, and on another site its levels may differ.", "VASP then ran HSE06 on three of the defect's structures and on the perfect cell, with the atoms held. Those are the states that were stable in r²SCAN or might become so, and the hybrid hasn't tested any other charge. The valence-band top is the perfect cell's highest level, moved by r²SCAN's step from its k-point to the true top, and the gap of 7.4 eV is HSE06's by our DFT code.", "As the Fermi level rises through the gap, the defect's charge goes from +1 to −1. (+1/−1) lies 3.28 eV above the valence-band top and 4.15 eV below the conduction-band bottom. It takes more than one electron at once (negative U), and there the charge 0 lies 0.53 eV higher.", "Counting from the valence-band top, the study from r²SCAN+rVV10's energies, in the same gap, has (+1/−1) at 3.14 eV.", "At a charge of +1, it has 1 C at 1.45 Å, where O had 1 H at 0.99 Å and 1 C at 1.43 Å (of which 1 H is now 1.88 Å away), and 2 H atoms have moved 0.7 to 0.9 Å away from the defect's site. At a charge of −1, it has 1 H at 1.23 Å, where O had 1 H at 0.99 Å (of which 1 H is now 2.21 Å away), and lies 1.3 Å off the site, and one H atom has moved 1.0 Å off its site.", "HSE06 often makes so wide a gap too narrow, by a few tenths of an eV or, in the widest, by over 2 eV, so levels may lie further from one edge or both than is given, and one just inside the true gap may be missed.", "The remaining notes are on the crystal's structure and ground state.", "Its volume ends 8% smaller than in the measured structure from which it began. The calculation leaves out thermal and zero-point expansion."], "on_the_method": {"known_error": "Twenty donors' levels were 0.13 eV from measured ones on average, but the eight deeper than 0.1 eV were 0.3 off and the worst 1.2."}}, "run_times": {"this_property": ["Our DFT code, r²SCAN single point (40 atoms, 36 k-points): 8 s on 4 vCPUs (Intel Xeon).", "Our DFT code, r²SCAN single point (40 atoms, 120 k-points): 8 s on 16 vCPUs (AMD EPYC).", "Our DFT code, r²SCAN single point with band energies, 2 runs (40 atoms): 10 s (90 k-points, bands at 4 k-points) and 13 s (36 k-points, bands at 69 k-points) on 16 vCPUs.", "Our DFT code, r²SCAN single point with band energies (40 atoms, 36 k-points, bands at 10 k-points): 17 s on 4 vCPUs (Intel Xeon).", "Our DFT code, HSE06 single point with band energies (40 atoms, 16 k-points, bands at 1 k-point): 62 s on 16 vCPUs (Intel Xeon).", "Our DFT code, r²SCAN DFPT Γ-point phonons, permittivity and Born charges with their ground state (40 atoms, 36 k-points, further k-points of its own for the field's response): 67 s on 16 vCPUs (Intel Xeon).", "pydefect, finite-size charge corrections, 11 runs: 2 to 3 s each on 4 vCPUs, summing to 29 s.", "Its runs, timed or not, include those on the perfect crystal, and the semilocal search for the defect's structures."]}}